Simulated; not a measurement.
{"step": "SiBr* + H* → HBr* + Si*", "face": "tetragonal WSi₂(112)", "about": "Part of a network of reactions for the thermal atomic layer deposition of WSi2 on itself. The slab was cut from the crystal at rev-vdW-DF2's lattice (a = 3.226, c = 7.858 Å), and is 8.4 Å thick, with its lowest 57% of atoms held and Si outermost. In rev-vdW-DF2 it had the lowest surface energy of 19 endings of 9 low-index faces that aren't polar, each in its smallest cell, at chemical potentials midway between those of the film's equilibria with its two neighbouring solids. In rev-vdW-DF2's tests of this slab with Cl, CO and an adatom, a finer k-mesh than the energies' moved an energy of adsorption by up to 0.005 eV (0.3%), a wider cell (where the site was the same) by 0.04 eV (2.4%), and more held layers by 0.09 eV (5.5%), where the percentages are of those energies' mean size. Its outer atoms shift off their symmetric places, in patterns that lie within 0.02 eV a cell of one another. The film is taken to be this form of the crystal, though it may grow in another, or be amorphous.", "method": "Plane-wave PAW DFT in our DFT code. rev-vdW-DF2 made the structures and vibrations, from starts that learned potentials proposed, and r²SCAN+rVV10, optB88-vdW and RPBE are single points on those structures. optB88-vdW is close kin to rev-vdW-DF2, so their agreement shows little, and RPBE has no dispersion, so it binds large fragments too weakly. A star marks what is adsorbed. Each fragment is alone in its cell on a clean face, where a film that grows is crowded and rough. Energies are electronic, with no zero-point energy unless they say so. The slab is W24Si60, with its lowest 48 atoms held, in a cell of 1.24 nm² by 25 Å, with a dipole correction. Its k-mesh is 2×2 shifted for structures and 3×3 for energies, which are extrapolated from a Gaussian smearing of 0.2 eV. Each energy had a search for lower electronic states. rev-vdW-DF2's also tested for a magnet, and the other methods have spin only where it found one. Wavenumbers are with the slab held still, so by the reduced mass the stretch of a bond to one of its atoms is too low, by up to about half where that atom is much the lighter. Reactants and products are each at their lowest found, and apart, from runs that aren't among those timed here. Atoms count as bonded within 1.22 times the sum of their covalent radii plus 0.1 Å, and hollows of different stacking aren't told apart.", "search": "The learned potential PET-MAD began 36 scans and 80 guesses with the bonds half made, and refined the lowest, which it also tried at 24 other places. Another learned potential climbed from 32 copies of the lowest tops. DFT tried 3 of the lowest paths, and a lower one may exist. Moves between sites and conformers are taken to be faster than the step. One calculator jumped between all these structures, which is the likely cause of any warning on its trajectory's energy.", "known_errors": ["Against 15 barriers of small molecules on Ru, Rh, Ir and NiAl, derived from measurements (three are those of functionals that match molecular beams, one of them RPBE), the mean absolute error was 0.41 eV (46% of the mean size) in rev-vdW-DF2, 0.50 (55%) in r²SCAN+rVV10, 0.35 (39%) in optB88-vdW and 0.16 (18%) in RPBE. On average rev-vdW-DF2 put the 7 from the gas 0.56 eV (77%) too low, the 5 splittings on the surface 0.29 eV (31%) too low and the 3 recombinations 0.28 eV (22%) too high. In rev-vdW-DF2, 29 differences between them of over 0.2 eV (0.87 on average) were 58% off, and 86% had the right sign. So rev-vdW-DF2 missed our pass mark (0.2 eV and 25%, with differences under 50% off and 85% right in sign). RPBE met it. Trends between faces are barely tested. No measured case had a halogen, a precursor or a large ligand, or was on Mo or a silicide.", "A random 162 steps were searched again on PET-MAD alone, about three times as hard and from another seed. In rev-vdW-DF2 its top was over 0.1 eV lower (about 14% of a typical barrier) in 24, and that much higher in 11. Only 10 of the lower ones were converged saddles that lead to the products, and those were at most 0.5 eV lower.", "As a test of the program alone, VASP made r²SCAN+rVV10 single points on the same structures for 1099 steps of smaller fragments without spin. Its barriers differed from our DFT code's by a mean 0.004 eV (0.6% of their mean size), and by at most 0.03."], "outcome": "The top is a saddle that was converged on DFT's forces, with a negative curvature along its mode. DFT relaxations from its two sides gave the structures before and after it. Those could stop at 0.05 eV/Å, so either may be a shelf and no true minimum.", "top_above_the_reactants_eV": {"rev-vdW-DF2": 1.41, "r²SCAN+rVV10": 1.68, "optB88-vdW": 1.5, "RPBE": 1.37, "range": "0.31 eV, 21% of their mean size (0.27 eV without RPBE)"}, "reaction_energy_eV": {"rev-vdW-DF2": 1.31, "r²SCAN+rVV10": 1.56, "optB88-vdW": 1.4, "RPBE": 1.3, "range": "0.26 eV, 19% of their mean size (0.25 eV without RPBE)", "signs": "agree"}, "rates": {"about": "By transition-state theory, at kT/h over the highest in free energy of the top and the two sides, with no tunnelling, diffusion or count of equivalent paths. Where two fragments meet, a constant is per site, and is to be multiplied by both coverages. The adsorbate's atoms vibrate harmonically on a rigid slab, with imaginary modes and those under 50 cm⁻¹ raised to that, which understates the entropy of what is loosely bound.", "°C": [200, 300, 400], "forward": {"rev-vdW-DF2_zero_point_change_to_the_top_eV": -0.13, "rev-vdW-DF2_prefactor_over_the_top_at_300_°C_per_s": "1.2e+13", "log10_rate_constant_per_s": {"rev-vdW-DF2": [-0.6, 1.8, 3.6], "r²SCAN+rVV10": [-3.6, -0.6, 1.5], "optB88-vdW": [-1.6, 1.0, 2.9], "RPBE": [-0.2, 2.2, 3.9], "range": [3.4, 2.8, 2.4], "range_without_RPBE": [3.0, 2.4, 2.1]}}, "backward": {"rev-vdW-DF2_zero_point_change_to_the_top_eV": -0.07, "rev-vdW-DF2_prefactor_over_the_top_at_300_°C_per_s": "8.2e+11", "log10_rate_constant_per_s": {"rev-vdW-DF2": [11.6, 11.6, 11.7], "r²SCAN+rVV10": [11.2, 11.4, 11.5], "optB88-vdW": [11.6, 11.7, 11.7], "RPBE": [11.9, 11.9, 11.9], "range": [0.7, 0.5, 0.4], "range_without_RPBE": [0.4, 0.3, 0.2]}}}, "in_rev-vdW-DF2": {"apart": {"SiBr*": "Si to 2 Si and 1 W", "H*": "H to 1 Si", "HBr*": "no bond to the slab", "Si*": "Si to 4 Si and 1 W"}, "along_the_path": {"before": {"eV_against_the_top_on_the_structures_mesh": -1.35, "parting_Si1–Br2_Å": 2.28, "forming_Br2–H3_Å": 3.18, "bonded": "Si to 5 Si and 2 W; H to 1 Si"}, "top": {"eV_against_the_top_on_the_structures_mesh": 0.0, "parting_Si1–Br2_Å": 3.27, "forming_Br2–H3_Å": 1.73, "bonded": "Si to 4 Si and 1 W; H to 1 Si"}, "after": {"eV_against_the_top_on_the_structures_mesh": -0.06, "parting_Si1–Br2_Å": 4.21, "forming_Br2–H3_Å": 1.51, "bonded": "Si to 4 Si and 1 W"}}, "at_the_top": {"bonds_to_the_slab_Å": {"Si1–Si(s)": [2.51, 2.52, 2.54, 2.62], "Si1–W(s)": [2.96], "H3–Si(s)": [1.74]}, "own_bonds_Å": {"Br2–H3": 1.73}, "bader_charge_e": -0.32, "bader_charges_e": {"Si1": 0.11, "Br2": -0.36, "H3": -0.07}, "work_function_eV": {"clean": 4.63, "with_it": 5.36}, "d_band_centre_of_the_bonded_atoms_when_clean_eV": -0.31, "largest_move_of_a_slab_atom_Å": 0.47, "wavenumbers_cm-1": "180i 13 91 127 162 237 317 607 736", "structure_Å": "Si1 0.00 0.00 0.71; Br2 0.12 -2.11 3.21; H3 0.98 -2.61 1.80; Si(s) 0.27 -0.29 -1.80; W(s) -0.52 2.17 -1.23; Si(s) -1.34 -1.91 -0.49; Si(s) 1.86 1.29 -0.40; Si(s) -2.29 0.77 0.05; Si(s) 1.40 -2.86 0.13"}}, "run_times": ["a search for a fragment's poses with the learned potential PET-MAD (86 atoms): 122 s on 16 vCPUs (AMD EPYC).", "a search for a step's saddles with the learned potential PET-MAD (87 atoms): 3,052 s on 16 vCPUs (AMD EPYC).", "rev-vdW-DF2 search for a saddle and its ends in our DFT code, with the learned potential PET-MAD choosing the steps, 2 runs (87 atoms): 339 to 407 s each on 16 vCPUs (AMD EPYC).", "rev-vdW-DF2 relaxation of a slab in our DFT code (84 atoms): 26 s on 16 vCPUs (AMD EPYC).", "rev-vdW-DF2 single point on a slab in our DFT code, with a search for lower electronic states, 3 runs (84 to 87 atoms): 16 to 202 s each on 16 vCPUs (AMD EPYC).", "r²SCAN+rVV10 single point on a slab in our DFT code, with a search for lower electronic states, 2 runs (84 to 87 atoms): 82 to 261 s each on 16 vCPUs (AMD EPYC, Intel Xeon).", "optB88-vdW single point on a slab in our DFT code, with a search for lower electronic states, 2 runs (84 to 87 atoms): 29 to 113 s each on 16 vCPUs (AMD EPYC, Intel Xeon).", "RPBE single point on a slab in our DFT code, with a search for lower electronic states, 2 runs (84 to 87 atoms): 19 to 47 s each on 16 vCPUs (AMD EPYC, Intel Xeon).", "searches for saddles and their ends with a learned potential, and not DFT (87 atoms): 17 s on one shared H100.", "rev-vdW-DF2 force constants of an adsorbate by finite differences in our DFT code (87 atoms): 170 s on 16 vCPUs (AMD EPYC)."]}